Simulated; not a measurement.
{"formula": "Ba2SrGa2", "space_group": "Immm", "property": "optical response and colour of a metal", "method": {"name": "r²SCAN", "program": "dft", "known_error": "In our tests on 21 metals, its reflectance near 633 nm missed the measured one by 4 percentage points in the median, but by 19 to 28 in copper, TiN and AuAl₂, and in an earlier test by 38 in VN."}, "notes": ["The spectrum is that of independent particles, without local fields or spin–orbit coupling. The free electrons' damping isn't calculated, but taken as 0.1 eV. The transitions between bands are smeared by 0.1 eV, and their lifetimes, which would smooth peaks and dips, are left out.", "A reflectance is a flat surface's at normal incidence, and the colour is that of its mirror reflection in daylight. They and ε are means over polarisations. The film is free-standing and has that mean ε, and the sunlight is AM1.5G. The sphere is far smaller than the wavelength, and a value for a range is a mean over photon energy. The dip is the lowest clear local minimum from 390 to 750 nm, and its place is only rough.", "The lowest plasmon is taken as the first energy at which ε₁ rises through zero with an ε₂ under 2, or under 5 if that zero is sharp. The strongest peak of energy loss can lie far higher. Over 8 eV ε₁ often grazes zero, so the plasmon can be many eV wide, and another zero could have counted. Its energy hasn't been tested against measurement."], "structure": {"cell": {"a": 5.656, "b": 7.339, "c": 8.706}, "sites": [["Ba", "4i", 0, 0, 0.2867], ["Sr", "2b", 0, 0.5, 0.5], ["Ga", "4g", 0, 0.3273, 0]], "relaxed_in": "r²SCAN", "starting_structure": "a calculated one from the Alexandria database"}, "values": {"unscreened_plasma_energy_of_free_electrons_eV": 2.24, "least_unscreened_plasma_energy_over_polarisations_eV": 2.14, "polarisation_of_plasmon_and_onset": "none, as they are those of the mean ε", "lowest_plasmon_eV": 9.29, "interband_onset_eV": null, "reflectance_percent": {"450 nm": 43, "550 nm": 44, "633 nm": 49, "650 nm": 50}, "permittivity_at_633_nm": {"ε1": -0.66, "ε2": 13}, "dip_in_reflectance": {"wavelength_nm": 400, "reflectance_percent": 39}, "interband_ε2": {"0.5 eV": 16, "0.75 eV": 18, "1 eV": 19, "1.25 eV": 29, "1.5 eV": 21, "2 eV": 12, "3 eV": 8.0, "5 eV": 4.5}, "plasmonic_quality_−ε1/ε2_at_633_nm": 0.05, "colour_CIELAB": {"L*": 73, "a*": 2, "b*": 2, "C*": 3}, "sunlight_absorbed_by_an_opaque_piece_percent": 51, "daylight_through_a_10_nm_film_percent": 37, "width_of_hyperbolic_range_eV": 0.0, "absorption_of_a_small_sphere_in_water_um2_per_um3": {"400 to 700 nm": 23, "700 to 1350 nm": 5.4}, "mean_interband_ε2_from_800_to_2500_nm": 21}, "ground_state": {"method": "r²SCAN", "program": "dft", "energy_above_hull_meV_per_atom": 57, "magnetic_order": "none"}, "notes_on_the_results": {"notes": ["The free electrons' plasma energy is 2.24 eV (2.3 along a, 2.1 along b and 2.3 along c). The mean ε₁ first rises through zero at 0.39 eV, but with an ε₂ of 24 that is too damped to count as a plasmon. The lowest zero that is sharp, or has little loss, is the plasmon at 9.29 eV. By axis, the lowest plasmons are: none under 8 eV (a zero at 0.46 eV is too damped) along a, none under 8 eV (a zero at 0.29 eV is too damped) along b and 4.38 eV (a zero at 0.54 eV is too damped) along c.", "Up to 8 eV, the mean ε₂ of the transitions between bands has local peaks of 30 at 1.3 eV and 7.4 at 4.7 eV. It is already over 1 at 0.3 eV, the lowest energy that is looked at, so no onset is given. A clear window, in which it stays under 1 just above the plasmon, is looked for only where the plasmon lies under 5 eV.", "At 633 nm, by axis, ε is 4.1 + 14i along a, −5.7 + 11i along b and −0.32 + 13i along c. Depending on the polarisation, it reflects 43% along a, 57% along b and 48% along c, a contrast of 14 points.", "Between 0.5 and 5 eV, a small sphere of it in water absorbs with its most prominent peak at 4.28 eV, where its cross-section for each volume is 83 μm² per μm³ and ε is −1.1 + 3.1i for the polarisation that absorbs most. By 5 eV that cross-section has risen further, to 113. The sphere's plasmon needs ε₁ near −3.5 and a small ε₂.", "From 1.26 eV to 2.54 eV, ε₁ is negative for one polarisation and positive for another, and that is the widest of several such stretches. But to count as hyperbolic it has to be larger in size than ε₂ in both, and no such range is 0.05 eV wide. Within that stretch it comes nearest at 1.68 eV, where ε is 6.9 + 12i along a, −9.0 + 14i along b and −0.58 + 20i along c."]}, "run_times": {"this_property": ["r²SCAN single point with independent-particle optics (5 atoms, 360 k-points, 93 bands, k·p interpolation between the k-points): 44 s on 4 vCPUs (AMD EPYC)."]}}